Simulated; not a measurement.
{"formula": "CsRb3Ag2As2", "space_group": "Pm", "property": "band gap", "method": {"name": "HSE06, without phonons or spin–orbit coupling, but for the values that name the coupling", "program": "dft", "known_error": "In our tests on 80 compounds of Cu or Ag, HSE06 missed the measured gap by 0.35 eV on average, and was usually too narrow."}, "structure": {"cell": {"a": 6.518, "b": 6.178, "c": 6.8, "beta": 105.41}, "sites": [["Cs", "1a", 0, 0, 0], ["Rb", "1a", 0.3497, 0, 0.6659], ["Rb", "1b", 0.0752, 0.5, 0.3651], ["Rb", "1b", 0.7314, 0.5, 0.7003], ["Ag", "2c", 0.5421, 0.2505, 0.1853], ["As", "1a", 0.7801, 0, 0.4431], ["As", "1b", 0.3004, 0.5, 0.9299]], "relaxed_in": "r²SCAN+rVV10", "starting_structure": "a calculated one from the Open Quantum Materials Database"}, "values": {"band_gap_eV": 1.66, "gap_type": "direct", "valence_top_at": "Γ", "conduction_bottom_at": "Γ", "least_direct_gap_eV": 1.66, "band_gap_with_spin_orbit_eV": 1.66}, "ground_state": {"method": "r²SCAN+rVV10", "program": "dft", "energy_above_hull_meV_per_atom": 5, "band_gap_eV": 1.3, "magnetic_order": "none"}, "notes_on_the_results": {"notes": ["Spin–orbit coupling doesn't change the gap in r²SCAN on this structure, and so is taken not to change HSE06's."]}, "run_times": {"this_property": ["HSE06 single point with band energies (8 atoms, 64 k-points, bands at 1 k-point): 24 s on 16 vCPUs (Intel Xeon).", "r²SCAN single point, 2 runs (8 atoms): 10 s (36 k-points) and 28 s (150 k-points) on 4 vCPUs (Intel Xeon).", "r²SCAN single point with band energies, 2 runs (8 atoms, 36 k-points): 11 s (bands at 5 k-points) and 38 s (bands at 99 k-points) on 4 vCPUs (Intel Xeon).", "r²SCAN+SOC single point with band energies (8 atoms, 36 k-points, with a search for the band edges over many further k-points): 36 s on 16 vCPUs (AMD EPYC).", "Together these used 22 vCPU-minutes.", "Of these, the runs added for a study of the band edges with spin–orbit coupling (methods run: r²SCAN, r²SCAN+SOC) used 15 vCPU-minutes.", "A calculation may also rest on runs that weren't added for it."]}}